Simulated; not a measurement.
{"formula": "Cs2RbCu2Br6", "space_group": "C2/m", "property": "band gap", "method": {"name": "HSE06, without phonons or spin–orbit coupling", "program": "dft", "known_error": "In our tests HSE06 and r²SCAN disagreed on which magnets are half-metals, as on Co₂MnSi and Co₂FeSi, and we have no test of one spin's gap against measurement."}, "notes": ["HSE06 exaggerates a metal's splitting of the spins, and can make a half-metal of one that really has no such gap, or no moments.", "The calculation keeps the crystal's symmetry, so it could miss a gap that needs orbitals or charges to order, or atoms to pair.", "The remaining notes are on the crystal's structure and ground state.", "r²SCAN binds monovalent Cu in halides too weakly against divalent Cu and the metal, by 0.3 to 0.5 eV for each Cu atom in our tests against measurement. So it makes the real CuCl, CuBr and CuI unstable, and halides with less Cu too stable.", "Without a U, r²SCAN+rVV10 can turn an insulating oxide or halide with moments into a metal.", "r²SCAN+rVV10 can give a metal moments that are too large, or that the real one lacks, and can choose the wrong order."], "caution": "The crystal's structure or ground state is in some doubt; see the notes after the results.", "structure": {"cell": {"a": 13.586, "b": 7.503, "c": 8.831, "beta": 115.66}, "sites": [["Cs", "4i", 0.2132, 0, 0.7191], ["Rb", "2a", 0, 0, 0], ["Cu", "4i", 0.4601, 0, 0.3141], ["Br", "4i", 0.2709, 0, 0.1695], ["Br", "8j", 0.0678, 0.2503, 0.3423]], "relaxed_in": "r²SCAN+rVV10", "starting_structure": "a calculated one from the Alexandria database"}, "values": {"band_gap_eV": 0.0, "gap_of_one_spin_eV": 4.5, "sizes_of_the_largest_moments_within_atomic_spheres_μB": {"Cu": 0.29}}, "ground_state": {"method": "r²SCAN+rVV10", "program": "dft", "energy_above_hull_meV_per_atom": 56, "band_gap_eV": 0.0, "magnetic_order": "ferromagnetic", "kind_of_order_is_decided_in_this_method": false}, "notes_on_the_results": {"notes": ["It is a half-metal in HSE06: the majority spin has a gap of 4.50 eV, with the Fermi level about 1.1 eV above the gap's lower edge.", "In r²SCAN+rVV10 it is a half-metal too.", "The remaining notes are on the crystal's structure and ground state.", "The crystal's relaxation moved far from the starting structure.", "The magnetic order is undecided, since the lowest states are too close to rank with confidence.", "The ground state's Fermi level lies about 0.3 eV below a gap of about 2.8 eV, with 1 hole between them for every 11 atoms."]}, "run_times": {"this_property": ["HSE06 single point with band energies (11 atoms, 36 k-points, bands at 6 k-points, spin-polarised): 74 s on 16 vCPUs (Intel Xeon).", "PBEsol+U single point (11 atoms, 9 k-points, spin-polarised): 6 s on 4 vCPUs (AMD EPYC).", "HSE06 single point (11 atoms, 36 k-points, spin-polarised): 54 s on 16 vCPUs (Intel Xeon).", "Together these used 35 vCPU-minutes."]}}